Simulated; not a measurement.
{"material": "amorphous Zr₀.₆Y₀.₄O₁.₈ on 4H-SiC", "family": "amorphous insulators on GaN and silicon carbide", "design": {"channel": "4H-SiC", "host": "Zr", "guest": "Y", "share": 0.4, "nitrogen": 0}, "what": "one cell of amorphous Zr₀.₆Y₀.₄O₁.₈", "formula": "Y14Zr21O63", "method": "Quenched from the melt with the learned potential PET-MAD, which also gave the vibrations, and relaxed with its cell in r²SCAN (our DFT code). The gap with vibrations is from one snapshot, so its difference from the gap at rest is noisy. A gap is at Γ. It passes over one filled level for every 20 anions, and up to as many empty ones that are spread over fewer than ten atoms. The optical permittivity is from r²SCAN in VASP.", "check_against_measurements": {"summary": "Barriers for holes were compared with 18 photoemission values from three groups, mostly of simple oxides on GaN. A change of insulator within one group's values was 0.63 eV off, against 1.03 eV for predicting no change, but among the metal oxides alone it was hardly better than predicting no change. Barriers for electrons failed the same check (1.6 eV off, no better than no change), and oxynitrides, the interface's own dipole and the other properties are unchecked.", "properties": {"barrier for holes": {"bar": "missed, with an error in a change of 0.63 eV, where 0.5 was allowed and predicting no change gives 1.03", "least_change_taken_as_resolved": "0.65 eV"}}, "failed": {"barrier for electrons": "an error in a change of 1.63 eV, against a bar of 0.50 and 1.60 for predicting no change"}}, "known_limit": "Against 12 measured cases on GaN and SiC, ten of this method's conduction edges were within about 0.8 eV, as often high as low. MgO's was about 3 eV too low, and that of an oxide of Al and Ti 1.5 eV too high. So a change in the barrier for electrons between insulators was no better than predicting none.", "caveats": ["By our own rule, a cell is partly crystallised if its cations' strongest Bragg peak is over half a perfect crystal's. Glassy ones have 0.15 to 0.4 of it, and some lie between.", "The hybrid's gaps of these glasses can miss those of real films by about 2 eV either way. Silica's is 9.9 eV against a measured 8.9 (Afanas'ev and Stesmans, 2000), and MgO's barriers on GaN are 2.3 eV for holes and 0.1 for electrons, against a measured 1.2 and 2.8 (Supardan and colleagues, 2019)."], "quench_ps": 13.8, "partly_crystallised": false, "density_g_cm3": 5.024, "optical_permittivity_zz": 4.094, "gap_ev": {"r2scan": 4.327, "hse06": 5.388, "dielectric_dependent_pbe0": 6.092, "dielectric_dependent_pbe0_with_vibrations": 5.714}, "cations": {"Y": {"anions_around": 6.714, "median_bond_angstrom": 2.306}, "Zr": {"anions_around": 6.095, "median_bond_angstrom": 2.115}}, "largest_force_left_ev_angstrom": 0.044, "structure_from_learned_potential": {"lattice_angstrom": [[11.258, 0.0, 0.0], [0.0, 11.258, 0.0], [0.0, 0.0, 11.258]], "sites_fractional": [["O", 0.9386, 0.7446, 0.2002], ["O", 0.2294, 0.2921, 0.0779], ["O", 0.7511, 0.1983, 0.9921], ["O", 0.67, 0.917, 0.583], ["Y", 0.3385, 0.7198, 0.3517], ["Zr", 0.5003, 0.2431, 0.7256], ["O", 0.3371, 0.1652, 0.494], ["Y", 0.2851, 0.9822, 0.5279], ["Zr", 0.0773, 0.7774, 0.5138], ["O", 0.351, 0.5816, 0.2124], ["O", 0.5523, 0.1254, 0.5982], ["Y", 0.5972, 0.0808, 0.9912], ["O", 0.1704, 0.4061, 0.2734], ["O", 0.3943, 0.3138, 0.3223], ["O", 0.5952, 0.0848, 0.3507], ["Y", 0.8347, 0.634, 0.6122], ["O", 0.7792, 0.7625, 0.9971], ["O", 0.2192, 0.7707, 0.1955], ["Y", 0.4887, 0.4696, 0.9148], ["Zr", 0.0747, 0.825, 0.1138], ["O", 0.2308, 0.0978, 0.8919], ["O", 0.6747, 0.935, 0.8617], ["Zr", 0.3411, 0.4147, 0.1618], ["O", 0.2619, 0.7391, 0.8189], ["Zr", 0.5191, 0.9467, 0.2502], ["Zr", 0.5123, 0.2121, 0.4356], ["Zr", 0.2261, 0.2709, 0.4023], ["O", 0.9302, 0.2237, 0.2565], ["Y", 0.8326, 0.2829, 0.4371], ["O", 0.9219, 0.4618, 0.4839], ["O", 0.5369, 0.6033, 0.3536], ["O", 0.2142, 0.8895, 0.9959], ["O", 0.3106, 0.501, 0.9983], ["Y", 0.8881, 0.5861, 0.0807], ["Zr", 0.2089, 0.9355, 0.8169], ["Zr", 0.9863, 0.1189, 0.6397], ["Zr", 0.5542, 0.6106, 0.1778], ["O", 0.8676, 0.9729, 0.277], ["Zr", 0.0585, 0.5108, 0.3735], ["O", 0.5162, 0.4379, 0.114], ["O", 0.4376, 0.0488, 0.123], ["Zr", 0.664, 0.7017, 0.8812], ["Zr", 0.7744, 0.9294, 0.4464], ["Y", 0.3183, 0.7024, 0.0386], ["Zr", 0.0247, 0.0663, 0.3397], ["O", 0.6122, 0.3356, 0.8175], ["O", 0.5474, 0.7731, 0.747], ["O", 0.4721, 0.7779, 0.185], ["O", 0.8753, 0.2769, 0.6248], ["O", 0.4612, 0.3557, 0.5749], ["O", 0.0337, 0.1886, 0.0315], ["O", 0.9018, 0.4922, 0.752], ["O", 0.8115, 0.7377, 0.7694], ["O", 0.9567, 0.478, 0.2338], ["O", 0.175, 0.1638, 0.2738], ["Zr", 0.3859, 0.7232, 0.6867], ["Y", 0.183, 0.2899, 0.884], ["O", 0.501, 0.0963, 0.8261], ["O", 0.0551, 0.6705, 0.0041], ["Zr", 0.5512, 0.4991, 0.4924], ["O", 0.4182, 0.5655, 0.7638], ["O", 0.7243, 0.6457, 0.1811], ["O", 0.3911, 0.5997, 0.5376], ["O", 0.3752, 0.9241, 0.7024], ["O", 0.1102, 0.9399, 0.4339], ["O", 0.128, 0.6705, 0.3846], ["O", 0.8753, 0.0813, 0.4808], ["O", 0.646, 0.3411, 0.4284], ["O", 0.1487, 0.4639, 0.7659], ["O", 0.0385, 0.6357, 0.6178], ["O", 0.5148, 0.6601, 0.9871], ["O", 0.9526, 0.4105, 0.0075], ["O", 0.1378, 0.0143, 0.6643], ["O", 0.662, 0.5632, 0.5995], ["O", 0.0697, 0.1957, 0.4757], ["O", 0.3964, 0.909, 0.3796], ["Y", 0.8002, 0.3612, 0.8769], ["Zr", 0.8712, 0.8918, 0.8527], ["O", 0.9233, 0.9283, 0.0196], ["O", 0.7114, 0.5325, 0.9241], ["O", 0.884, 0.0374, 0.7555], ["O", 0.6721, 0.8456, 0.3238], ["Y", 0.2341, 0.0785, 0.0909], ["O", 0.6769, 0.9702, 0.1231], ["Zr", 0.0428, 0.3257, 0.1438], ["Y", 0.3075, 0.4535, 0.6515], ["Zr", 0.5654, 0.9576, 0.7173], ["Y", 0.0816, 0.6456, 0.8168], ["O", 0.8904, 0.7984, 0.4996], ["O", 0.3578, 0.3235, 0.798], ["O", 0.0782, 0.993, 0.181], ["O", 0.0431, 0.8435, 0.8035], ["Y", 0.8768, 0.0968, 0.1003], ["O", 0.0672, 0.2511, 0.7328], ["O", 0.2527, 0.7852, 0.5594], ["Zr", 0.7809, 0.8293, 0.1762], ["Zr", 0.0124, 0.4044, 0.6474], ["O", 0.1612, 0.4183, 0.5108]]}, "structure_after_r2scan": {"lattice_angstrom": [[11.042, 0.346, 0.104], [0.346, 10.977, 0.417], [0.104, 0.417, 11.394]], "sites_fractional": [["O", 0.9415, 0.7168, 0.2102], ["O", 0.2313, 0.2926, 0.0644], ["O", 0.7555, 0.1836, 0.9781], ["O", 0.6909, 0.8874, 0.6058], ["Y", 0.3579, 0.7081, 0.3457], ["Zr", 0.4985, 0.245, 0.7258], ["O", 0.3512, 0.155, 0.4943], ["Y", 0.2586, 0.9833, 0.5295], ["Zr", 0.0662, 0.7479, 0.5086], ["O", 0.3793, 0.5686, 0.2043], ["O", 0.5716, 0.1203, 0.6091], ["Y", 0.5885, 0.0888, 0.9977], ["O", 0.1831, 0.4181, 0.2617], ["O", 0.3989, 0.3002, 0.3163], ["O", 0.6041, 0.0666, 0.372], ["Y", 0.7966, 0.6888, 0.6294], ["O", 0.7144, 0.7186, 0.0842], ["O", 0.1806, 0.7144, 0.1945], ["Y", 0.4973, 0.4734, 0.9099], ["Zr", 0.0616, 0.8249, 0.0844], ["O", 0.2338, 0.1033, 0.8973], ["O", 0.6685, 0.9207, 0.8819], ["Zr", 0.3473, 0.4038, 0.1508], ["O", 0.2785, 0.7541, 0.8438], ["Zr", 0.5112, 0.9432, 0.2575], ["Zr", 0.5215, 0.2143, 0.438], ["Zr", 0.2279, 0.2697, 0.402], ["O", 0.9245, 0.2245, 0.2526], ["Y", 0.8341, 0.4098, 0.3699], ["O", 0.9728, 0.5488, 0.4404], ["O", 0.5429, 0.6045, 0.3394], ["O", 0.2241, 0.8891, 0.0181], ["O", 0.3133, 0.5086, 0.9956], ["Y", 0.8738, 0.565, 0.0691], ["Zr", 0.2165, 0.9491, 0.8264], ["Zr", 0.9804, 0.1476, 0.6225], ["Zr", 0.5759, 0.5807, 0.167], ["O", 0.8595, 0.975, 0.286], ["Zr", 0.0779, 0.5825, 0.2895], ["O", 0.5259, 0.4116, 0.0988], ["O", 0.4327, 0.0653, 0.1331], ["Zr", 0.6629, 0.72, 0.9089], ["Zr", 0.758, 0.9559, 0.4495], ["Y", 0.325, 0.7015, 0.0462], ["Zr", 0.0216, 0.059, 0.3437], ["O", 0.6107, 0.3329, 0.8139], ["O", 0.5618, 0.7557, 0.7554], ["O", 0.4617, 0.791, 0.1835], ["O", 0.9212, 0.3141, 0.5318], ["O", 0.4679, 0.3594, 0.5695], ["O", 0.0386, 0.1766, 0.0357], ["O", 0.8487, 0.4888, 0.7144], ["O", 0.8315, 0.7492, 0.8192], ["O", 0.9657, 0.4647, 0.218], ["O", 0.1611, 0.1719, 0.2641], ["Zr", 0.3859, 0.7273, 0.6916], ["Y", 0.1536, 0.2964, 0.876], ["O", 0.4977, 0.0884, 0.8302], ["O", 0.041, 0.6625, 0.0004], ["Zr", 0.5675, 0.5053, 0.4857], ["O", 0.4026, 0.5602, 0.761], ["O", 0.7345, 0.5028, 0.2104], ["O", 0.4147, 0.6244, 0.5389], ["O", 0.3833, 0.9275, 0.6933], ["O", 0.1122, 0.9096, 0.4275], ["O", 0.1841, 0.6396, 0.4209], ["O", 0.8876, 0.0698, 0.4867], ["O", 0.6441, 0.3482, 0.4132], ["O", 0.1347, 0.4768, 0.7515], ["O", 0.9983, 0.6551, 0.6516], ["O", 0.5123, 0.6535, 0.9901], ["O", 0.9655, 0.4025, 0.9901], ["O", 0.1314, 0.0321, 0.6847], ["O", 0.7223, 0.5577, 0.5187], ["O", 0.1107, 0.1416, 0.4786], ["O", 0.3869, 0.8998, 0.3888], ["Y", 0.8162, 0.3554, 0.8625], ["Zr", 0.8663, 0.9211, 0.8574], ["O", 0.8866, 0.9126, 0.0401], ["O", 0.7198, 0.5363, 0.9273], ["O", 0.8673, 0.0552, 0.7377], ["O", 0.6699, 0.8338, 0.3391], ["Y", 0.2286, 0.0759, 0.0955], ["O", 0.6684, 0.9753, 0.1386], ["Zr", 0.0561, 0.314, 0.1473], ["Y", 0.3003, 0.462, 0.636], ["Zr", 0.5659, 0.9571, 0.7197], ["Y", 0.0984, 0.6645, 0.8185], ["O", 0.8844, 0.8055, 0.4883], ["O", 0.3403, 0.3161, 0.7808], ["O", 0.0682, 0.9763, 0.1845], ["O", 0.0488, 0.8736, 0.8645], ["Y", 0.873, 0.1017, 0.1122], ["O", 0.9982, 0.2783, 0.7481], ["O", 0.2112, 0.7748, 0.6205], ["Zr", 0.7835, 0.8323, 0.2036], ["Zr", 0.9966, 0.4468, 0.6227], ["O", 0.1723, 0.3803, 0.5267]]}, "run_times": ["r²SCAN and HSE06 on the channel's crystal in our DFT code (8 atoms): 8 s on 16 vCPUs (Intel Xeon).", "melt, quench and vibrations of the glass with PET-MAD, 6 runs (98 atoms): 1,517 to 1,562 s each on 4 vCPUs (AMD EPYC).", "r²SCAN relaxation of the glass in our DFT code, 6 runs (98 atoms): 111 to 409 s each on 16 vCPUs (AMD EPYC).", "levels of the glass in our DFT code, once with HSE06 and twice with dielectric-dependent PBE0, 6 runs (98 atoms): 197 to 481 s each on 16 vCPUs (AMD EPYC, Intel Xeon).", "melt and quench of the insulator on the channel with PET-MAD, 10 runs (278 atoms): 1,093 to 1,462 s each on 16 vCPUs (AMD EPYC).", "r²SCAN relaxation of the stack in our DFT code, 10 runs (374 atoms): 188 to 637 s each on 16 vCPUs (AMD EPYC, Intel Xeon)."]}